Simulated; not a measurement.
{"formula": "Tl2BaNbBr8", "space_group": "P2/m", "property": "relaxed structure and formation energy", "method": {"name": "r²SCAN+rVV10", "program": "our DFT code", "known_error": "On layered crystals in our tests, it missed measured formation enthalpies by 0.08 eV per atom and volumes by 1.9% on average. Its competing phases and elements may have used any of our builds. Put on one zero, their energies agreed within 0.13 meV per atom in nine of ten, but about one magnetic run in fifty ended in another state."}, "notes": ["The values with spin–orbit coupling rest on a further run, with no atom moved and the spins started along c. All the others leave it out. In our tests on six compounds, our DFT code and VASP differed by 0.01 eV per atom on average in the coupling's effect on the formation energy.", "The hull is built from a list of measured and predicted phases of these elements, in the same method. Most of those were relaxed by a learned potential and then loosely by DFT, which in a few left the potential's cell as it was.", "In our tests the cohesive energies of 22 transition metals missed by 0.4 eV per atom on average, and a compound carries its elements' errors in proportion.", "Without spin–orbit coupling, which lowers free atoms of Tl, Pb, Bi and Po, the cohesive energy is too high.", "A label such as Br1 counts that element's sites, in the structure's order.", "Our list of phases has no other structure of this formula, so none was compared.", "Its gap is called direct or indirect in the zone of the magnetic cell, which is twice as large as the crystal's primitive cell and folds its bands.", "Without a U, the gap in r²SCAN+rVV10 of a compound with moments on an open d shell can be several times too narrow.", "r²SCAN+rVV10 can choose the wrong magnetic order, or give one to a crystal that really has none."], "caution": "Some of these results are doubtful; see the notes after them.", "values": {"formation_energy_eV_per_atom": -1.325, "energy_above_hull_meV_per_atom": 93, "cohesive_energy_eV_per_atom": 3.45, "band_gap_eV": 0.66, "gap_is_direct": true, "least_direct_gap_eV": 0.66, "density_g_per_cm3": 5.0, "volume_Å3_per_atom": 35.38, "magnetic_order": "antiferromagnetic", "kind_of_order_is_decided_in_this_method": true, "net_moment_μB_per_formula_unit": 0.0, "formation_energy_with_spin_orbit_eV_per_atom": -1.295, "band_gap_with_spin_orbit_eV": 0.65, "dimensions_of_bonding": 2, "is_polar": false, "nearest_neighbours_Å": {"Nb–Br": 2.5, "Tl–Br": 3.13, "Ba–Br": 3.21}, "neighbours": {"Tl": "6 Br (2 at 3.13, 2 at 3.30 and 2 at 3.35 Å)", "Ba": "8 Br (2 at 3.21, 4 at 3.30 and 2 at 4.10 Å)", "Nb": "6 Br (2 at 2.50 and 4 at 2.64 Å) [NbBr₆ octahedron]", "Br1": "2 Tl at 3.13 Å and 2 Ba at 3.21 and 4.10 Å", "Br2": "1 Nb at 2.50 Å and 2 Tl at 3.30 Å", "Br3": "1 Nb at 2.64 Å, 1 Ba at 3.30 Å and 1 Tl at 3.35 Å"}, "lowest_mixture_of_other_formulas": [{"formula": "Tl2NbBr6", "space_group": "P2_1/c", "share_of_atoms": 0.75, "formation_energy_eV_per_atom": -1.038, "structure_is_from": "Alexandria"}, {"formula": "BaBr2", "space_group": "Pnma", "share_of_atoms": 0.25, "formation_energy_eV_per_atom": -2.556, "structure_is_from": "the Materials Project"}], "energy_above_that_mixture_meV_per_atom": 93}, "structure": {"cell": {"a": 6.235, "b": 9.147, "c": 8.035, "beta": 112.1}, "sites": [["Tl", "2i", 0, 0.2543, 0], ["Ba", "1g", 0.5, 0, 0.5], ["Nb", "1h", 0.5, 0.5, 0.5], ["Br", "2m", -0.0388, 0, 0.2474], ["Br", "2n", 0.0741, 0.5, 0.3182], ["Br", "4o", 0.4513, 0.2969, 0.716]], "relaxed_in": "r²SCAN+rVV10", "before_relaxation": {"source": "a calculated one from the Alexandria database", "space_group": "P2/m", "cell": {"a": 7.193, "b": 9.131, "c": 7.514, "beta": 91.19}, "sites": [["Tl", "2i", 0, 0.2582, 0], ["Ba", "1g", 0.5, 0, 0.5], ["Nb", "1h", 0.5, 0.5, 0.5], ["Br", "2m", 0.1412, 0, 0.2389], ["Br", "2n", 0.1929, 0.5, 0.3306], ["Br", "4o", 0.3731, 0.2962, 0.7172]]}}, "notes_on_the_results": {"notes": ["DFT reaches this structure both by itself and after a learned potential has taken the relaxation's first steps. No distortion of lower symmetry was looked for, except any that an order of spins or orbitals brings, so the crystal may be unstable against one.", "The crystal's relaxation moved far from the starting structure.", "Through its 6 Br, Tl shares edges with 2 Tl, 2 Ba and 2 Nb, and corners with 2 Ba. Through its 8 Br, Ba shares edges with 4 Tl, 2 Ba and 2 Nb, and corners with 4 Tl. Through its 6 Br, Nb shares edges with 4 Tl and 2 Ba.", "The strongest bonds, judged by their lengths, form layers, and the shortest contact between those is Br–Br at 3.38 Å.", "The formation energy is relative to hcp Tl, bcc Ba, bcc Nb and solid Br₂."]}, "run_times": {"relaxation_and_ground_state": ["The learned potential PET-MAD, first guess at the structure, which DFT may not use (12 atoms): 12 s on 4 vCPUs (Intel Xeon).", "Our DFT code, r²SCAN+rVV10 single point, 4 runs (12 atoms): from 14 s (36 k-points, light settings) to 29 s (32 k-points, spin-polarised, light settings) on 4 vCPUs (Intel Xeon), summing to 95 s.", "Our DFT code, r²SCAN+rVV10 single point, 18 runs (spin-polarised): from 7 s (12 atoms, 36 k-points, light settings) to 24 s (24 atoms, 18 k-points, light settings) on 16 vCPUs (Intel Xeon), summing to 4.5 min.", "Our DFT code, r²SCAN+rVV10 relaxation, 6 runs (spin-polarised): from 9 s (12 atoms, 24 k-points, 2 steps) to 41 s (12 atoms, 48 k-points, 8 steps) on 16 vCPUs (Intel Xeon), summing to 2.5 min.", "Our DFT code, r²SCAN+rVV10 single point with band energies, 3 runs (24 atoms, spin-polarised): from 21 s (16 k-points, bands at 11 k-points) to 1.7 min (54 k-points, bands at 81 k-points) on 16 vCPUs (Intel Xeon), summing to 3.1 min.", "Our DFT code, r²SCAN+rVV10+SOC single point with band energies (24 atoms, 16 k-points, bands at 11 k-points): 79 s on 16 vCPUs (Intel Xeon).", "Together these used 3.2 vCPU-hours."]}}